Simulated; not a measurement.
{"formula": "ZrNb2Te6", "space_group": "C2/m", "property": "electric field gradients and quadrupole couplings", "method": {"name": "r²SCAN+rVV10", "program": "dft", "known_error": "In our tests on 74 crystals, none a known magnet or with a U, 83 quadrupole couplings lay typically 10% from the measured ones, but small ones can be far off, and in four salts with nearly degenerate d orbitals Fe's Mössbauer splittings were mostly 1.6 to 3 times too large."}, "notes": ["The gradients are for atoms at rest. Vzz is the tensor's principal value of largest size. A coupling is the size of eQVzz/h, for the isotope's tabulated quadrupole moment Q (Stone, IAEA, INDC(NDS)-0833, 2021). A site's number counts its element's sites in the structure's order.", "Spin–orbit coupling is left out, which can move the gradients at and beside Te. In our tests it moved some heavy elements' by next to nothing, and Bi's in Bi₂Se₃ by over half.", "The gradients are those of the magnetic state, whose order, uneven filling of the orbitals or slight distortion can give a site a gradient or an asymmetry that the structure's symmetry forbids. Where it makes a site's atoms differ, the largest is given. An NQR line leaves out the hyperfine field of that order, which would split it."], "caution": "Some of these results are doubtful; see the notes after them.", "structure": {"cell": {"a": 14.952, "b": 3.741, "c": 9.527, "beta": 108.56}, "sites": [["Zr", "2a", 0, 0, 0], ["Nb", "4i", 0.3534, 0, 0.6986], ["Te", "4i", 0.0116, 0, 0.3123], ["Te", "4i", 0.2984, 0, 0.3764], ["Te", "4i", 0.3492, 0, 0.9816]], "relaxed_in": "r²SCAN+rVV10", "starting_structure": "a calculated one, made by putting other elements into a structure from the Materials Project or the Crystallography Open Database and relaxing it with the learned potential PET-OMat"}, "values": {"sites": {"Zr": {"Vzz_1e21_V_per_m2": -3.6, "asymmetry": 0.39, "isotope": "91Zr", "quadrupole_coupling_size_MHz": 15.3, "highest_NQR_line_MHz": 4.47}, "Nb": {"Vzz_1e21_V_per_m2": 5.37, "asymmetry": 0.92, "Vzz_axis": "along b", "isotope": "93Nb", "quadrupole_coupling_size_MHz": 41.5, "highest_NQR_line_MHz": 6.42}, "Te1": {"Vzz_1e21_V_per_m2": -8.84, "asymmetry": 0.05}, "Te2": {"Vzz_1e21_V_per_m2": 13.7, "asymmetry": 0.27}, "Te3": {"Vzz_1e21_V_per_m2": -9.29, "asymmetry": 0.13}}}, "ground_state": {"method": "r²SCAN+rVV10", "program": "dft", "energy_above_hull_meV_per_atom": 58, "magnetic_order": "antiferromagnetic"}, "notes_on_the_results": {"notes": ["By Löwdin's projections, Nb's d orbitals hold 4.25 electrons, and dxy + dx²−y² − (dxz + dyz)/2 − dz² is +0.12, with z along the axis of Vzz. These counts move charge from anions to cations, so they compare only between sites with like neighbours, and to about 0.03 electron. A positive imbalance makes Vzz more positive, but uneven p orbitals, which aren't counted, often outweigh it.", "At Zr, Te1, Te2 and Te3, a coarser mesh of k-points may change the gradient by up to a quarter, or by 0.04 × 10²¹ V/m² where it is small.", "Where the asymmetry is near 1, Vzz's sign and axis say little.", "The remaining notes are on the crystal's structure and ground state.", "Only some starts reach its moments, and DFT often gives such a metal moments that the real one lacks, so this one's may not be real."]}, "run_times": {"this_property": ["r²SCAN+rVV10 single point with electric field gradients, 2 runs (18 atoms, spin-polarised): 1.9 min (192 k-points) and 15 min (420 k-points) on 16 vCPUs (AMD EPYC).", "r²SCAN+rVV10 single point (18 atoms, 240 k-points, spin-polarised): 3.2 min on 16 vCPUs (AMD EPYC).", "Together these used 5.4 vCPU-hours."]}}